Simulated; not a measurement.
{"subject": "Segregation of Ge to the coincidence interface of Mo(001) with TiN(001)", "series": ["Guests at the coincidence interface of Mo(001) with TiN(001), in which the guest changes", "Ge at the interfaces of Mo (bcc), in which the other material or the faces that meet changes"], "method": "Plane-wave PAW r²SCAN, at a cutoff of 510 eV, with no spin–orbit coupling, zero-point energy or entropy. The periodic cell has 146 sites and one guest for every 0.79 nm² of the interface, 8.9 Å from its images. Its size is fixed, and its second interface, whose atoms are held, is 15.0 Å away across the Mo. The learned potential PET-MAD proposed forms at the interface from 28 starts. r²SCAN relaxed 8 of those forms, mostly the likeliest to be lowest. The perfect crystal, in a cell of 128 sites, was searched likewise. The starts had the guest both on sites and in holes, and an atom that it replaces goes to the perfect crystal. The interface has more symmetry than the whole cell, so some of the forms that were relaxed may be near copies. Only the lowest of any that match is listed. A guest beside a vacancy wasn't tried, and a large one may lie lower there. Nor was it tried on the sites of the TiN or inside that, where it may lie lower. Relaxations ran to 0.015 eV/Å, looser than the program's default, on 5 k-points with a Gaussian smearing of 0.25 eV. Each energy is a single point on 33 k-points, at a smearing of 0.15 eV, with a search for lower electronic states, extrapolated to no smearing. In those the program solves a few k-points and interpolates to the rest, which isn't its default, and the search's trials take a coarser mesh. The other cells' meshes are about as dense. The other methods are such single points on r²SCAN's lowest structures, scaled to their own volume of Mo: PBEsol (480 eV, lengths × 0.9932) and RPBE (480 eV, lengths × 1.008). Neighbours are an element's atoms up to 1.25 times as far as its nearest. A segregation energy is a form's energy less that of the guest's lowest form in the perfect crystal, so a negative one means that the interface binds it. Whether the guest would dissolve or precipitate isn't tested.", "known_errors": "In our tests on 6 cases at interfaces, twice the area moved the lowest segregation energy by 0.04 eV on average (8% of the mean size, and at most 0.11 eV), and the change in the work of separation by 0.07 eV on average (8% of the mean size, and at most 0.18 eV). Harder searches on other potentials found a form over 0.05 eV lower, in the bulk or at the interface, in none of 20 random cases, and on the faces in 4 of 20. None of those tests had a compound wire or SiO2. ", "lab_check": "Too few measurements could be compared to pass or fail our segregation energies at interfaces. Against the only one, a loosely measured enthalpy at Al's interface with Al₂O₃, r²SCAN bound the guest too weakly, by 57% of the measured size.", "clean_interface": {"method": "r²SCAN", "surface_cells_of_wire_and_partner": [8, 9], "angle_between_their_shortest_lattice_vectors_deg": 45.0, "wire_strain_percent": 0, "partner_principal_strains_percent": [-0.7, -0.7], "wire_thickness_A": 15.0, "partner_thickness_A": 8.7, "wire_atoms_in_a_full_layer": 8, "wire_atoms_added_at_the_interface": 2, "wires_outer_layers": [{"atoms": 10, "spacing_from_the_partners_first_layer_A": 2.23}], "pairs_across_the_interface": {"Mo-N": {"shortest_A": 2.03, "within_2.7_A": {"pairs_per_nm2": 11.3, "mean_A": 2.19}}, "Mo-Ti": {"shortest_A": 2.56, "within_3.77_A": {"pairs_per_nm2": 46.6, "mean_A": 3.04}}}, "work_of_separation_J_m2": 2.38, "parted_face": "The faces keep the interface's own arrangement or number of atoms, so they aren't both perfect.", "work_of_adhesion_against_a_perfect_face_J_m2": 2.26, "work_of_parting_one_layer_within_the_wire_J_m2": 4.89, "found_by": "learned potentials' searches over translations and the number of the wire's atoms, with the lowest forms relaxed in r²SCAN. The orientation and termination were chosen, and the interface was kept sharp."}, "in_the_perfect_crystal": [{"form": "in place of Mo", "r²SCAN": {"site_without_the_guest": {"neighbours": "14 Mo at a mean 2.91 Å", "Voronoi_volume_A3": 15.6}, "guest_to_neighbours_A": {"Mo": [2.75, 2.75, 2.75, 2.75, 2.76, 2.76, 2.76, 2.76, 3.12, 3.12, 3.12, 3.12, 3.12, 3.12]}, "guest_Voronoi_volume_A3": 15.9, "largest_move_of_the_host_A": 0.03, "guest_Bader_charge_e": -0.57}}], "at_the_interface": [{"form": "in place of Mo, 1.8 Å from the plane", "r²SCAN": {"site_without_the_guest": {"neighbours": "1 Ti at a mean 2.56 Å, 9 Mo at a mean 2.73 Å and 4 N at a mean 3.54 Å", "Voronoi_volume_A3": 15.3}, "guest_to_neighbours_A": {"Ti": [2.63], "Mo": [2.64, 2.64, 2.64, 2.65, 2.77, 2.77, 2.77, 2.77, 2.78], "N": [3.48, 3.49, 3.5, 3.5]}, "guest_Voronoi_volume_A3": 15.1, "largest_move_of_the_host_A": 0.14, "guest_Bader_charge_e": -0.93, "segregation_energy_eV": -1.87}}, {"form": "in place of Mo, 1.6 Å from the plane", "r²SCAN": {"site_without_the_guest": {"neighbours": "1 N at a mean 2.32 Å, 7 Mo at a mean 2.81 Å and 4 Ti at a mean 3.15 Å", "Voronoi_volume_A3": 16.3}, "guest_off_that_site_A": 0.68, "guest_to_neighbours_A": {"Mo": [2.54, 2.54, 2.64, 2.64, 2.69, 2.69, 2.95, 3.09, 3.13], "Ti": [2.79], "N": [3.09, 3.59, 3.6]}, "guest_Voronoi_volume_A3": 16.0, "largest_move_of_the_host_A": 0.21, "guest_Bader_charge_e": -0.7, "segregation_energy_eV": -1.21}}, {"form": "in place of Mo, 3.1 Å from the plane", "r²SCAN": {"site_without_the_guest": {"neighbours": "11 Mo at a mean 2.83 Å", "Voronoi_volume_A3": 15.9}, "guest_to_neighbours_A": {"Mo": [2.51, 2.59, 2.71, 2.71, 2.78, 2.81, 2.87, 2.87, 3.04]}, "guest_Voronoi_volume_A3": 16.2, "largest_move_of_the_host_A": 0.16, "guest_Bader_charge_e": -0.61, "segregation_energy_eV": -0.22}}, {"form": "in place of Mo, 0.8 Å from the plane (the tightest site)", "r²SCAN": {"site_without_the_guest": {"neighbours": "1 N at a mean 2.03 Å and 4 Mo at a mean 2.58 Å", "Voronoi_volume_A3": 15.1}, "guest_to_neighbours_A": {"N": [2.26], "Mo": [2.47, 2.53, 2.59, 2.6], "Ti": [2.81, 2.82, 3.12, 3.13]}, "guest_Voronoi_volume_A3": 15.5, "largest_move_of_the_host_A": 0.1, "guest_Bader_charge_e": -0.47, "segregation_energy_eV": -0.09}}, {"form": "in place of Mo, 1.3 Å from the plane (the roomiest site)", "r²SCAN": {"site_without_the_guest": {"neighbours": "1 N at a mean 2.35 Å, 9 Mo at a mean 3.00 Å and 4 Ti at a mean 3.19 Å", "Voronoi_volume_A3": 17.7}, "guest_off_that_site_A": 0.31, "guest_to_neighbours_A": {"Mo": [2.61, 2.63, 2.64, 2.66, 3.07, 3.18, 3.24], "N": [2.78], "Ti": [3.38, 3.4, 3.45, 3.47]}, "guest_Voronoi_volume_A3": 18.6, "largest_move_of_the_host_A": 0.13, "guest_Bader_charge_e": -0.3, "segregation_energy_eV": 0.78}}], "lowest_form": {"segregation_energy_eV": {"r²SCAN": -1.87, "PBEsol": -1.77, "RPBE": -1.67}, "agreement": "The methods agree on the sign. In r²SCAN, PBEsol and RPBE the interface binds the guest. They span 0.20 eV, or 11% of the largest."}, "cohesion": {"method": "The cell is parted between its two materials by 13 Å of vacuum, with a dipole correction, and relaxed. The change in the work of separation is the guest's energy on the faces less that in its lowest form at the interface (Rice and Wang's measure), so a positive one strengthens it and a negative one embrittles it. This is ideal brittle parting, with no plasticity, and it matters only as far as the guest gathers there. r²SCAN relaxed 4 of the potential's forms on the faces. Some places that would also draw an added Mo atom out of the perfect crystal aren't counted for an added guest. The two materials stay joined at the cell's second interface.", "lab_check": "This sort missed its lab check, of the sign of a guest's effect on adhesion. With the guest in the lowest form that counted on either face, r²SCAN (in some cases r²SCAN+rVV10) had the right sign in 12 of 13 cases where it lowers a measured adhesion, and in 6 of 11 where it raises one (3 of 11 before we found values on oxides' faces unsound, and stopped counting them). With the guest kept on the wire's face those were 9 of 13 and 9 of 11. Most of the measurements are loose, and a bare face can be far more reactive than a real one.", "with_the_guest_on_the_face_of_the_wire": {"form": "in place of Mo, in the outermost plane of the face of Mo", "r²SCAN": {"site_without_the_guest": {"neighbours": "5 Mo at a mean 2.62 Å"}, "guest_to_neighbours_A": {"Mo": [2.62, 2.63, 2.63, 2.63, 2.84, 3.03]}, "largest_move_of_the_host_A": 0.12, "guest_Bader_charge_e": -0.63, "change_in_work_function_eV": 0.32, "segregation_energy_eV": -2.55}, "change_in_work_of_separation_eV_per_guest": {"r²SCAN": -0.68, "PBEsol": -0.64, "RPBE": -0.69}, "at_this_coverage": {"r²SCAN": {"J_m2": -0.14, "percent_of_the_clean_work": -5.8}}, "agreement": "The methods agree on the sign. In r²SCAN, PBEsol and RPBE it lowers the work of separation of the interface. They span 0.05 eV, or 7% of the largest."}, "with_the_guest_on_the_face_of_the_other_material": {"form": "added, 1.8 Å beyond the outermost plane of the face of TiN", "r²SCAN": {"guest_to_neighbours_A": {"N": [1.95]}, "largest_move_of_the_host_A": 0.15, "guest_Bader_charge_e": -0.27, "change_in_work_function_eV": 0.9, "segregation_energy_eV": 0.46}, "change_in_work_of_separation_eV_per_guest": {"r²SCAN": 2.33, "PBEsol": 2.48, "RPBE": 2.19}, "at_this_coverage": {"r²SCAN": {"J_m2": 0.47, "percent_of_the_clean_work": 19.8}}, "agreement": "The methods agree on the sign. In r²SCAN, PBEsol and RPBE it raises the work of this parting, which isn't the easiest. They span 0.29 eV, or 12% of the largest."}}, "structure": {"about": "The lowest form at the interface, relaxed in r²SCAN, in Å, from the guest outwards. The interface is normal to z.", "cell": [[6.301, 6.301, 0.0], [-6.301, 6.301, 0.0], [-0.391, -0.391, 23.641]], "atoms": "Ge 0.00 0.00 0.00; Ti 0.00 0.00 2.63; Mo -1.66 -1.66 -1.21; Mo -1.66 1.66 -1.21; Mo 1.66 1.66 -1.21; Mo 1.66 -1.66 -1.21; Mo 0.00 0.00 -2.77; Mo 2.69 0.00 0.66; Mo 0.00 2.69 0.66; Mo 0.01 -2.69 0.65; Mo -2.70 0.00 0.65; N -2.12 0.00 2.77; N 0.00 -2.12 2.77; N 0.00 2.12 2.78; N 2.12 0.00 2.78; Ti -2.05 -2.06 2.95; Ti -2.06 2.06 2.96; Ti 2.06 2.06 2.96; Ti 2.06 -2.06 2.96; Mo -3.12 0.00 -2.78; Mo 0.00 3.12 -2.78; Mo 3.12 0.00 -2.78; Mo 0.00 -3.12 -2.78; Mo -4.07 2.23 0.94; Mo -2.23 4.07 0.94; Mo -4.07 -2.23 0.94; Mo -2.23 -4.08 0.94; Mo 1.57 1.57 -4.37; Mo -1.58 1.58 -4.37; Mo 1.58 -1.58 -4.37; Mo -1.58 -1.58 -4.37; N 0.00 0.00 4.95; Ti 0.00 4.26 2.92; Ti -4.26 0.00 2.93; Ti 4.26 0.00 2.92; Ti 0.00 -4.26 2.92; Mo -1.45 4.85 -1.30; Mo -4.85 1.45 -1.30; Mo 1.45 4.84 -1.31; Mo 4.85 1.45 -1.30; Mo 3.15 3.15 -2.76; Mo -3.15 3.15 -2.76; Ti -2.08 0.00 4.98; Ti 0.00 -2.08 4.98; Ti 0.00 2.08 5.00; Ti 2.08 0.00 5.00; N -2.10 -4.20 2.97; N -4.20 -2.10 2.97; N -4.20 2.10 2.98; N -2.10 4.20 2.98; N -2.10 -2.10 4.99; N -2.10 2.10 5.02; N 2.11 -2.10 5.02; N 2.10 2.10 5.02; Mo 0.00 0.00 -5.90; Mo -6.30 0.00 0.51; N -4.19 0.00 5.02; N 0.00 -4.19 5.02; N 0.00 4.19 5.04; N 4.19 0.00 5.03; Mo -1.58 4.72 -4.37; Mo 4.72 1.58 -4.38; Mo 1.58 4.72 -4.38; Mo -4.72 1.58 -4.39; Mo 3.14 0.00 -5.92; Mo 0.00 3.14 -5.92; Mo -3.14 0.00 -5.92; Mo 0.00 -3.14 -5.93; Ti -2.10 -4.21 5.00; Ti -4.20 -2.10 5.00; Ti -4.20 2.10 5.02; Ti -2.09 4.21 5.02; N -6.30 0.00 2.83; Mo 0.00 6.30 -2.86; Ti -0.01 -0.01 7.14; Mo -3.15 3.15 -5.92; Mo 3.15 3.15 -5.92; N -2.10 0.01 7.12; N 0.01 -2.10 7.12; N 0.00 2.10 7.12; N 2.10 0.00 7.12; Ti -2.10 -2.11 7.13; Ti 2.12 2.12 7.12; Ti -2.10 2.13 7.14; Ti 2.13 -2.10 7.14; Mo 1.57 1.57 -7.53; Mo -1.58 1.57 -7.54; Mo 1.57 -1.58 -7.54; Mo -1.57 -1.58 -7.55; Ti -6.30 0.00 5.07; Ti -0.02 -4.18 7.14; Ti -4.18 -0.02 7.14; Ti -0.02 4.20 7.19; Ti 4.20 -0.02 7.19; N -4.20 2.10 7.13; N -4.21 -2.10 7.15; N -2.10 -4.21 7.15; N -2.10 4.21 7.17; Mo 6.30 0.00 -5.94; Mo -1.58 4.72 -7.48; Mo 1.58 4.72 -7.53; Mo 4.73 1.58 -7.53; Mo -4.72 1.57 -7.54; Mo -0.01 -0.01 -9.08; N -0.01 -0.01 9.30; Ti 0.05 2.04 9.20; Ti 2.04 0.05 9.20; Ti -2.09 0.02 9.21; Ti 0.02 -2.09 9.21; N -6.30 0.00 7.14; N -2.09 -2.09 9.10; Mo 3.14 0.01 -9.06; Mo 0.01 3.13 -9.06; Mo -3.14 0.00 -9.08; Mo 0.00 -3.14 -9.08; N 2.13 2.13 9.28; N -2.12 2.12 9.30; N 2.12 -2.12 9.30; Mo -3.16 3.14 -9.08; Mo 3.16 3.16 -9.08; N -4.16 -0.01 9.30; N -0.01 -4.16 9.30; N -0.03 4.19 9.41; N 4.19 -0.03 9.41; Ti -4.24 2.06 9.20; Ti -2.09 4.21 9.30; Ti -4.25 -2.09 9.30; Ti -2.09 -4.25 9.30; Mo 1.57 1.57 -10.70; Mo -1.57 1.56 -10.71; Mo 1.56 -1.57 -10.71; Mo -1.58 -1.58 -10.75; Mo 0.01 6.31 -9.07; Ti -6.23 0.07 9.17; Mo -0.33 -0.33 11.45; Mo -1.58 4.72 -10.52; Mo 4.73 1.60 -10.67; Mo 1.60 4.73 -10.67; Mo -4.73 1.58 -10.71; Mo -0.49 2.99 11.50; Mo 2.99 -0.50 11.50; Mo -3.65 -0.35 11.44; Mo -0.35 -3.65 11.44; Mo 2.66 2.66 11.44; Mo -3.38 2.92 11.45; Mo -0.57 5.73 11.53"}, "run_times": ["relaxations with the learned potential PET-MAD, which propose the guest's sites, 3 runs (128 to 146 atoms): 70 to 155 s each on 16 vCPUs (AMD EPYC, Intel Xeon).", "r²SCAN relaxation, 14 runs (128 to 146 atoms): 151 to 1,746 s each on 8 vCPUs (AMD EPYC, Intel Xeon).", "r²SCAN single point, with a search for lower electronic states, in the DFT code, 3 runs (128 to 146 atoms): 35 to 78 s each on one H200.", "r²SCAN single point, with a search for lower electronic states, in the DFT code, 9 runs (128 to 146 atoms): 462 to 1,383 s each on 16 vCPUs (AMD EPYC, Intel Xeon).", "PBEsol stresses of the perfect crystal, for its lattice, in the DFT code (1 atoms): 5 s on 16 vCPUs (AMD EPYC).", "PBEsol single point, with a search for lower electronic states, in the DFT code, 2 runs (128 atoms): 269 to 1,270 s each on 16 vCPUs (AMD EPYC, Intel Xeon).", "RPBE stresses of the perfect crystal, for its lattice, in the DFT code (1 atoms): 4 s on 16 vCPUs (AMD EPYC).", "RPBE single point, with a search for lower electronic states, in the DFT code, 2 runs (128 atoms): 164 to 348 s each on 16 vCPUs (AMD EPYC, Intel Xeon).", "PBEsol single point, with a search for lower electronic states, in the DFT code, 6 runs (146 to 147 atoms): 25 to 37 s each on one H100.", "RPBE single point, with a search for lower electronic states, in the DFT code, 4 runs (146 to 147 atoms): 26 to 48 s each on one H100.", "RPBE single point, with a search for lower electronic states, in the DFT code, 2 runs (146 atoms): 24 to 34 s each on one H200.", "r²SCAN relaxation (146 atoms): 21 s on one H200.", "r²SCAN relaxation, 5 runs (146 to 147 atoms): 21 to 25 s each on one H100.", "r²SCAN single point, with a search for lower electronic states, in the DFT code, 3 runs (146 to 147 atoms): 77 to 83 s each on one H100."]}